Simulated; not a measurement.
{"formula": "V12IrGe3", "space_group": "Pmmm", "property": "relaxed structure and formation energy", "method": {"name": "r²SCAN", "program": "dft", "known_error": "On alloys and other crystals with few anions or none in our tests, it missed measured formation enthalpies by 0.05 eV per atom and volumes by 1.5% on average. Its competing phases and elements may have used any of our builds. Put on one zero, their energies agreed within 0.13 meV per atom in nine of ten, but about one magnetic run in fifty ended in another state."}, "notes": ["A learned potential took the relaxation's first steps, and DFT finished it. No distortion of lower symmetry was looked for, except any that an order of spins or orbitals brings, so the crystal may be unstable against one.", "The values with spin–orbit coupling rest on a further run, with no atom moved. All the others leave it out.", "The hull is built from a list of measured and predicted phases of these elements, in the same method. Most of those were relaxed by a learned potential and then loosely by DFT, which in a few left the potential's cell as it was.", "In our tests the cohesive energies of 22 transition metals missed by 0.4 eV per atom on average, and a compound carries its elements' errors in proportion.", "The states at the Fermi level are averaged over about 0.1 eV.", "A label such as V1 counts that element's sites, in the structure's order.", "The formation energy is relative to bcc V, fcc Ir and diamond Ge.", "Our list of phases has no other structure of this formula, so none was compared."], "values": {"formation_energy_eV_per_atom": -0.424, "energy_above_hull_meV_per_atom": 4, "cohesive_energy_eV_per_atom": 5.1, "band_gap_eV": 0.0, "states_at_fermi_level_per_eV_per_atom": 1.06, "unenhanced_sommerfeld_coefficient_mJ_per_K2_per_mol_of_atoms": 2.5, "density_g_per_cm3": 7.97, "volume_Å3_per_atom": 13.31, "magnetic_order": "none", "formation_energy_with_spin_orbit_eV_per_atom": -0.428, "band_gap_with_spin_orbit_eV": 0.0, "states_at_fermi_level_with_spin_orbit_per_eV_per_atom": 1.05, "dimensions_of_bonding": 3, "is_polar": false, "nearest_neighbours_Å": {"V–V": 2.26, "V–Ge": 2.62, "V–Ir": 2.62}, "neighbours": {"V1 and V3": "10 V (2 at 2.26 to 2.38 and 8 at 2.88 to 2.92 Å), 2 Ir at 2.62 to 2.65 Å and 2 Ge at 2.67 to 2.68 Å", "V2 and V4": "10 V (2 at 2.34 to 2.47 and 8 at 2.88 to 2.92 Å) and 4 Ge at 2.62 to 2.67 Å", "V5": "10 V (2 at 2.35 to 2.39 and 8 at 2.88 to 2.92 Å), 1 Ir at 2.65 Å and 3 Ge at 2.65 Å", "Ir": "12 V (4 at 2.62 and 8 at 2.65 Å) [icosahedron]", "Ge1 and Ge2": "12 V at 2.62 to 2.68 Å [icosahedron]"}, "lowest_mixture_of_other_formulas": [{"formula": "V3Ge", "space_group": "Pm-3n", "share_of_atoms": 0.75, "formation_energy_eV_per_atom": -0.384, "structure_is_from": "the Materials Project"}, {"formula": "V3Ir", "space_group": "Pm-3n", "share_of_atoms": 0.25, "formation_energy_eV_per_atom": -0.563, "structure_is_from": "the Materials Project"}], "energy_above_that_mixture_meV_per_atom": 4}, "structure": {"cell": {"a": 4.739, "b": 4.736, "c": 9.486}, "sites": [["V", "2m", 0, 0.2517, 0], ["V", "2n", 0, 0.2474, 0.5], ["V", "2s", 0.5, 0, 0.1193], ["V", "2s", 0.5, 0, 0.37], ["V", "4x", 0.2517, 0.5, 0.2498], ["Ir", "1f", 0.5, 0.5, 0], ["Ge", "1h", 0.5, 0.5, 0.5], ["Ge", "2q", 0, 0, 0.2516]], "relaxed_in": "r²SCAN", "before_relaxation": {"source": "a calculated one from the Alexandria database", "space_group": "Pmmm", "cell": {"a": 4.754, "b": 4.765, "c": 9.551}, "sites": [["V", "2m", 0, 0.2515, 0], ["V", "2n", 0, 0.2456, 0.5], ["V", "2s", 0.5, 0, 0.1205], ["V", "2s", 0.5, 0, 0.3705], ["V", "4x", 0.2508, 0.5, 0.2494], ["Ir", "1f", 0.5, 0.5, 0], ["Ge", "1h", 0.5, 0.5, 0.5], ["Ge", "2q", 0, 0, 0.252]]}}, "notes_on_the_results": {"notes": ["The relaxed crystal is itself among the listed phases, one from Alexandria.", "No lower state came from starting with parallel or opposed spins."]}, "run_times": {"relaxation_and_ground_state": ["The learned potential PET-OMat, first guess at the structure, which DFT may not use (16 atoms): 7 s on 4 vCPUs (Intel Xeon).", "r²SCAN single point, 3 runs (16 atoms): from 14 s (144 k-points, light settings) to 22 s (48 k-points, spin-polarised) on 4 vCPUs (AMD EPYC), summing to 51 s.", "r²SCAN single point, 19 runs: from 10 s to 41 s (both of those: 16 atoms, 144 k-points, spin-polarised, light settings) on 16 vCPUs (AMD EPYC), summing to 6.0 min.", "r²SCAN relaxation (16 atoms, 180 k-points, 6 steps): 19 s on 16 vCPUs (AMD EPYC).", "r²SCAN single point with band energies (16 atoms, 216 k-points, bands at 207 k-points): 23 s on 16 vCPUs (AMD EPYC).", "r²SCAN single point with density of states (16 atoms, 108 k-points, 864-point k-mesh for the density of states): 14 s on 16 vCPUs (AMD EPYC).", "r²SCAN+SOC single point with density of states (16 atoms, 108 k-points, 864-point k-mesh for the density of states): 58 s on 16 vCPUs (AMD EPYC).", "Together these used 2.2 vCPU-hours."]}}